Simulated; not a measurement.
{"formula": "NH4SCN", "space_group": "P2_1/c", "property": "relaxed structure and formation energy", "method": {"name": "r²SCAN+rVV10", "program": "dft", "known_error": "On molecular and organic crystals with hydrogen in our tests, none with a Hubbard U, it put 14 formation energies 0.1 eV per atom below their measured enthalpies, and made volumes 5% too small, on average. Its competing phases and elements may have used any of our builds. Put on one zero, their energies agreed within 0.13 meV per atom in nine of ten, but about one magnetic run in fifty ended in another state."}, "notes": ["The hull is built from a list of measured and predicted phases of these elements, in the same method. Most of those were relaxed by a learned potential and then loosely by DFT, which in a few left the potential's cell as it was.", "The formation energy leaves out zero-point energy, which matters with so much hydrogen, and in our tests those of compounds rich in N–H bonds lay 0.06 to 0.19 eV per atom below their measured enthalpies.", "The cohesive energy is relative to free atoms, and not to free molecules.", "A label such as H1 counts that element's sites, in the structure's order.", "The formation energy is relative to graphite, H₂ molecules, N₂ molecules and orthorhombic S₈.", "A real form can lie above another if it is made at high pressure or temperature. DFT can also misrank two forms, as r²SCAN puts rutile above anatase, and hcp Co above bcc.", "In a crystal of molecules, the gap in r²SCAN+rVV10 was typically 35 to 45% narrower than by G₀W₀ in our tests."], "values": {"formation_energy_eV_per_atom": -0.221, "energy_above_hull_meV_per_atom": 55, "cohesive_energy_eV_per_atom": 3.94, "band_gap_eV": 4.64, "gap_is_direct": false, "least_direct_gap_eV": 4.72, "density_g_per_cm3": 1.38, "volume_Å3_per_atom": 11.42, "magnetic_order": "none", "dimensions_of_bonding": 0, "is_polar": false, "nearest_neighbours_Å": {"H–N": 1.03, "C–N": 1.18, "C–S": 1.63}, "neighbours": {"C": "1 N at 1.18 Å and 1 S at 1.63 Å (N–C–S 179°)", "H1 and H4": "1 N at 1.04 Å, facing 1 N at 1.87 to 1.88 Å (N–H···N 166 to 169°)", "H2 and H3": "1 N at 1.03 Å, facing 1 S at 2.34 to 2.38 Å (N–H···S 172 to 173°)", "N1": "1 C at 1.18 Å", "N2": "4 H (2 at 1.03 and 2 at 1.04 Å)", "S": "1 C at 1.63 Å"}, "lowest_mixture_of_other_formulas": [{"formula": "C3H6N6", "space_group": "P2_1/c", "share_of_atoms": 0.417, "formation_energy_eV_per_atom": -0.23}, {"formula": "(NH4)2S5", "space_group": "P2_1/c", "share_of_atoms": 0.312, "formation_energy_eV_per_atom": -0.3, "structure_is_from": "the Materials Project"}, {"formula": "(NH4)2S", "space_group": "Fm-3m", "share_of_atoms": 0.229, "formation_energy_eV_per_atom": -0.377, "structure_is_from": "OQMD"}, {"formula": "C", "share_of_atoms": 0.042}], "energy_above_that_mixture_meV_per_atom": 55}, "measured": ["Measured at 81 K: a = 4.138 Å, b = 7.074 Å, c = 13.090 Å and β = 97.19° (Bats and Coppens, Acta Crystallographica B 33, 1542, 1977; COD 2106750). The relaxed volume is 3.9% smaller. In the measured cell, the relaxed fractional coordinates put every atom but H within 0.09 Å of its measured place, and every H within 0.23 Å. A measured place of H is often rough, above all where it was found with X-rays, which hardly see H and put it too near the atom that it is bonded to.", "Measured: density 1.3 g/cm³ (monoclinic).", "Measured: density 1.31 g/cm³ (286 K).", "Measured: density 1305 kg/m³ (293 K).", "Measured: formation enthalpy -20 kcal/mol (thiocyanate, single crystal).", "Measured: formation enthalpy -20 kcal/mol, or -0.108 eV/atom (thiocyanate, single crystal).", "Measured: volume 11.88 Å³/atom (diffraction)."], "structure": {"cell": {"a": 4.028, "b": 6.985, "c": 13.074, "beta": 96.66}, "sites": [["C", "4e", 0.069, 0.1694, 0.1136], ["H", "4e", 0.3094, 0.5344, 0.0877], ["H", "4e", 0.3147, 0.736, 0.6292], ["H", "4e", 0.3795, 0.1125, 0.326], ["H", "4e", 0.4027, 0.1896, 0.4487], ["N", "4e", 0.1337, 0.2106, 0.5558], ["N", "4e", 0.4594, 0.6508, 0.1102], ["S", "4e", 0.0214, 0.505, 0.3056]], "relaxed_in": "r²SCAN+rVV10", "before_relaxation": {"source": "a measured one from the Crystallography Open Database", "space_group": "P2_1/c", "cell": {"a": 4.138, "b": 7.074, "c": 13.09, "beta": 97.19}, "sites": [["C", "4e", 0.0791, 0.1744, 0.1132], ["H", "4e", 0.3139, 0.5651, 0.0916], ["H", "4e", 0.3325, 0.7356, 0.6287], ["H", "4e", 0.4075, 0.1241, 0.3297], ["H", "4e", 0.4351, 0.1944, 0.4389], ["N", "4e", 0.1441, 0.2084, 0.5558], ["N", "4e", 0.4522, 0.6612, 0.1129], ["S", "4e", 0.0113, 0.5107, 0.3053]]}}, "notes_on_the_results": {"notes": ["DFT reaches this structure both by itself and after a learned potential has taken the relaxation's first steps. No distortion of lower symmetry was looked for, except any that an order of spins or orbitals brings, so the crystal may be unstable against one.", "The strongest bonds, judged by their lengths, form separate NH₄ and SCN groups, and the shortest contact between those is H–N at 1.87 Å. Between atoms other than H it is N–N at 2.90 Å.", "Another structure of this formula, a measured one (COD 8103728) in space group Pnma, made of separate CH₄N₂S molecules, lies 35 meV per atom below the crystal. That structure has a formation energy of −0.256 eV per atom and 10.4 Å³ per atom, and is listed with 32 atoms in its primitive cell. On its own mesh of k-points, that structure's gap is 3.7 eV in r²SCAN+rVV10.", "The relaxed crystal is itself among the listed phases, one from the Materials Project, and the Materials Project or the COD lists a sample in its space group.", "No moments survive from a start with parallel spins.", "The band gap is indirect, from Γ to a point near k = (0, 0.47, 0). The least direct gap lies at a point near k = (0, 0.43, 0). Here k is in the reciprocal axes of the conventional cell."]}, "run_times": {"relaxation_and_ground_state": ["The learned potential PET-MAD, first guess at the structure, which DFT may not use (32 atoms): 21 s on 4 vCPUs (AMD EPYC).", "r²SCAN+rVV10 single point, 2 runs (32 atoms, 24 k-points, spin-polarised): 8 s each on 16 vCPUs (Intel Xeon).", "r²SCAN+rVV10 relaxation, 4 runs (32 atoms): from 7 s (16 k-points, 6 steps) to 15 s (112 k-points, 2 steps) on 16 vCPUs (Intel Xeon), summing to 44 s.", "r²SCAN+rVV10 single point with band energies, 3 runs (32 atoms, 30 k-points): from 6 s (bands at 21 k-points) to 16 s (bands at 84 k-points) on 16 vCPUs (Intel Xeon), summing to 32 s.", "Together these used 26 vCPU-minutes."]}}